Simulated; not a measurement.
{"formula": "Cs2ReO2S2", "space_group": "C2/c", "property": "band gap", "method": {"name": "HSE06, without phonons or spin–orbit coupling", "program": "dft", "known_error": "We have no test on such magnets, and in our tests on 44 magnetic insulators of 3d metals HSE06 missed the measured gap by 0.7 eV on average."}, "notes": ["Whether the gap is direct is judged in the zone of the magnetic cell, which is twice as large as the crystal's primitive cell and folds its bands.", "Spin–orbit coupling, which is left out, may change this gap.", "An atomic sphere holds only a third to three quarters of a 4d or 5d ion's spin.", "The remaining notes are on the crystal's structure and ground state.", "r²SCAN+rVV10 can choose the wrong magnetic order, or give one to a crystal that really has none."], "values": {"band_gap_eV": 1.69, "gap_type": "indirect", "least_direct_gap_eV": 1.77, "band_gap_with_spin_orbit_eV": null, "sizes_of_the_largest_moments_within_atomic_spheres_μB": {"Re": 0.28}}, "structure": {"cell": {"a": 11.636, "b": 7.65, "c": 9.421, "beta": 115.37}, "sites": [["Cs", "8f", 0.1925, 0.0558, 0.3369], ["Re", "4e", 0, 0.5663, 0.25], ["O", "8f", 0.1455, 0.4555, 0.3213], ["S", "8f", 0.0064, 0.2548, 0.9383]], "relaxed_in": "r²SCAN+rVV10", "starting_structure": "a calculated one, made by putting other elements into a structure from the Materials Project or the Crystallography Open Database and relaxing it with the learned potential PET-OMat"}, "ground_state": {"method": "r²SCAN+rVV10", "program": "dft", "energy_above_hull_meV_per_atom": 47, "band_gap_eV": 0.75, "band_gap_with_spin_orbit_eV": 0.7, "magnetic_order": "antiferromagnetic"}, "notes_on_the_results": {"notes": ["HSE06 with spin–orbit coupling isn't set up here for magnets. The change that the coupling makes in r²SCAN+rVV10 would leave a gap of 1.64 eV, but what it does to this partly filled shell there needn't hold in HSE06."]}, "run_times": {"this_property": ["HSE06 single point with band energies (28 atoms, 12 k-points, bands at 7 k-points, spin-polarised): 2.2 min on 32 vCPUs (Intel Xeon)."]}}